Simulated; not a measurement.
{"formula": "Y2Be2SiO7", "space_group": "P-42_1m", "property": "Pockels effect", "method": {"name": "r²SCAN perturbation theory for χ⁽²⁾, the Raman tensors, the Born charges and the vibrations at Γ, in a clamped cell at 0 K and at low optical frequency", "program": "The DFT code, with our own scripts for combining those by Veithen, Gonze and Ghosez's formula", "known_error": "In our tests on ten bulk crystals with gaps over 1.5 eV in r²SCAN, a main entry was typically 16% from the measured one and 0.6 to 1.3 times it, but three or four times off against films of AlN and GaN, and other entries were rougher."}, "notes": ["r is in Voigt's notation, with x, y and z along a, b and c. Symmetry gives the entries that aren't listed, and all change sign in the inverted crystal.", "Each largest value is over all polarisations of the light and directions of the field. The field's sense, which isn't given, is the one that makes r positive, and its parts' signs follow that.", "A field E changes the refractive index n by −n³rE/2.", "The remaining notes are on the crystal's structure and ground state.", "The gap in r²SCAN is typically 20 to 30% too narrow, by our tests."], "values": {"largest_r_pm_per_V": 0.44, "largest_n3r_pm_per_V": 2.71, "largest_n3r_over_the_permittivity_along_the_field_pm_per_V": 0.24, "of_the_largest_r": {"light_polarised": "at θ = 47° from z and φ = 45° from x", "field": "at θ = 74° from z and φ = 45° from x", "electrons_part_pm_per_V": 0.18, "ions_part_pm_per_V": 0.26, "clamped_permittivity_along_the_field": 11.4, "vibrations_that_give_most": [{"frequency_cm-1": 382, "part_pm_per_V": 0.25, "kinetic_energy": "89% on O"}, {"frequency_cm-1": 296, "part_pm_per_V": 0.25, "kinetic_energy": "89% on O"}, {"frequency_cm-1": 198, "part_pm_per_V": -0.15, "kinetic_energy": "45% on Y and 41% on O"}]}, "of_the_largest_n3r_over_the_permittivity": {"light_polarised": "at θ = 50° from z and φ = 45° from x", "field": "at θ = 62° from z and φ = 45° from x", "refractive_index": 1.838, "r_pm_per_V": 0.43, "electrons_part_pm_per_V": 0.18, "ions_part_pm_per_V": 0.25, "clamped_permittivity_along_the_field": 11.0, "vibrations_that_give_most": [{"frequency_cm-1": 382, "part_pm_per_V": 0.23, "kinetic_energy": "89% on O"}, {"frequency_cm-1": 296, "part_pm_per_V": 0.22, "kinetic_energy": "89% on O"}]}, "r_pm_per_V": {"r41": -0.42, "r63": -0.23}, "electrons_parts_pm_per_V": {"r41": -0.16, "r63": -0.16}, "ions_parts_pm_per_V": {"r41": -0.26, "r63": -0.07}, "refractive_indices_for_light_polarised": {"across c": 1.853, "along c": 1.816}}, "structure": {"cell": {"a": 7.285, "c": 4.754}, "sites": [["Y", "4e", 0.1591, 0.6591, 0.4932], ["Be", "4e", 0.3631, 0.8631, 0.0407], ["Si", "2a", 0, 0, 0], ["O", "2c", 0, 0.5, 0.8186], ["O", "4e", 0.3584, 0.8584, 0.7087], ["O", "8f", 0.0814, 0.1626, 0.8007]], "relaxed_in": "r²SCAN", "starting_structure": "a measured one from the Crystallography Open Database"}, "ground_state": {"method": "r²SCAN", "program": "dft", "energy_above_hull_meV_per_atom": 0, "magnetic_order": "none"}, "notes_on_the_results": {"notes": ["The electrons' response keeps r²SCAN's own gap, which is about 5.9 eV on its k-mesh, though a mesh can miss the band edges. The cell is clamped, as above its acoustic resonances, so the part that a piezoelectric strain adds is left out.", "The product n³r is largest for about the same light and field as r."]}, "run_times": {"this_property": ["r²SCAN DFPT Raman tensors and χ⁽²⁾ with their ground state (24 atoms, 36 k-points, further k-points of its own for the field's response): 50 s on 16 vCPUs (Intel Xeon).", "r²SCAN DFPT Γ-point phonons, permittivity and Born charges with their ground state (24 atoms, 48 k-points, further k-points of its own for the field's response): 51 s on 16 vCPUs (AMD EPYC).", "Together these used 27 vCPU-minutes."]}}